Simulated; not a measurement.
{"formula": "CaCr2O2(PO4)2", "space_group": "Fddd", "property": "magnetic moments under pressure", "method": {"name": "r²SCAN+U (U = 1 eV on Cr), from cells of slightly less and more volume with the shape and atoms relaxed, at 0 K", "program": "dft", "known_error": "In our tests of r²SCAN on three strongly magnetic metals, the net moment's fall with pressure was within 12% of the measured one in two of them, but three times too small in YFe₂, and in 29 crystals whose d ln m/d ln V was 1 or more, another meta-GGA found no magnetic order in half, and typically differed by a factor of two in the rest."}, "notes": ["The remaining notes are on the crystal's structure and ground state.", "r²SCAN+U can choose the wrong magnetic order, or give one to a crystal that really has none."], "caution": "Some of these results are doubtful; see the notes after them.", "structure": {"origin_choice": 2, "cell": {"a": 7.169, "b": 11.379, "c": 15.765}, "sites": [["Ca", "8a", 0.125, 0.125, 0.125], ["Cr", "16d", 0.5, 0.5, 0.5], ["P", "16g", 0.125, 0.125, 0.3329], ["O", "16g", 0.125, 0.125, 0.5391], ["O", "32h", 0.046, 0.3663, 0.5246], ["O", "32h", 0.1129, 0.0156, 0.8599]], "relaxed_in": "r²SCAN+U (U = 1 eV on Cr)", "starting_structure": "a calculated one from the Materials Project"}, "values": {"log_moment_slope_with_log_volume": 0.16, "hydrostatic_bulk_modulus_GPa": 131}, "ground_state": {"method": "r²SCAN+U", "program": "dft", "energy_above_hull_meV_per_atom": 20, "magnetic_order": "ferromagnetic"}, "notes_on_the_results": {"notes": ["With 2% less and more volume (steps of 0.02 in ln V), and the shape and atoms relaxed, in the same magnetic order, the pressure changes by +2.73 and −2.51 GPa, which is a bulk modulus of 131 GPa. Each 1% of volume changes a by 0.21%, b by 0.39% and c by 0.41%.", "The integral of the spin density's size, which is 0.39 μB per atom, changes by −0.28% when squeezed and by +0.37% when stretched, so d ln m/d ln V is 0.16. The net moment doesn't change.", "Its elastic constants didn't settle whether the structure is mechanically stable, and these results are for it with its symmetry kept.", "The remaining notes are on the crystal's structure and ground state.", "The ground state's Fermi level lies about 1.1 eV below a gap of about 0.6 eV, with 4 holes between them for every 30 atoms.", "The crystal comes out as a metal with its U, which suits insulators: a U favours moments, and an order of charges or orbitals that would open a gap can be missed."]}, "run_times": {"this_property": ["r²SCAN+U relaxation in a fixed cell, 6 runs (30 atoms, 360 k-points, spin-polarised): from 61 s (3 steps) to 2.9 min (5 steps) on 16 vCPUs, summing to 13 min."]}}